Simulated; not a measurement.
{"formula": "Cu2InAlSe3S", "space_group": "P1", "property": "band gap under pressure", "method": {"name": "r²SCAN, from cells of slightly less and more volume with the shape and atoms relaxed, at 0 K", "program": "dft", "known_error": "In our tests of r²SCAN on nine mostly stiff crystals without moments, the gap's dE/d ln V was on average 1.0 eV from the measured one and its dE/dP 7 meV per GPa, though a soft crystal's error per GPa can be many times that."}, "notes": ["The remaining notes are on the crystal's structure and ground state.", "r²SCAN puts Cu's and Ag's filled d levels too high, so such a compound's gap is typically 0.6 to 1.1 eV too narrow, and can close."], "structure": {"cell": {"a": 5.62, "b": 5.626, "c": 6.855, "alpha": 113.94, "beta": 113.94, "gamma": 90.16}, "sites": [["Cu", "1a", 0, 0, 0], ["Cu", "1a", 0.2374, 0.7029, 0.472], ["In", "1a", 0.7251, 0.2295, 0.4848], ["Al", "1a", 0.4758, 0.473, 0.9921], ["Se", "1a", 0.1289, 0.624, 0.7517], ["Se", "1a", 0.5946, 0.0918, 0.7514], ["Se", "1a", 0.8626, 0.8275, 0.2236], ["S", "1a", 0.3441, 0.3604, 0.2231]], "relaxed_in": "r²SCAN", "starting_structure": "a calculated one from the Open Quantum Materials Database"}, "values": {"gap_slope_with_pressure_meV_per_GPa": 55.6, "gap_slope_with_log_volume_eV": -3.85, "least_direct_gap_slope_with_log_volume_eV": -3.85, "hydrostatic_bulk_modulus_GPa": 69.3}, "ground_state": {"method": "r²SCAN", "program": "dft", "energy_above_hull_meV_per_atom": 24, "band_gap_eV": 0.8, "magnetic_order": "none"}, "notes_on_the_results": {"notes": ["With 2% less and more volume (steps of 0.02 in ln V), and the shape and atoms relaxed, the pressure changes by +1.45 and −1.32 GPa, which is a bulk modulus of 69.3 GPa. Each 1% of volume changes a by 0.35%, b by 0.34% and c by 0.32%, and the angles too.", "The r²SCAN gap changes by +78 meV when squeezed and by −76 meV when stretched, so dE/d ln V is −3.85 eV and dE/dP is 55.6 meV per GPa.", "The gap stays direct, so the least direct gap has nearly the same slope."]}, "run_times": {"this_property": ["r²SCAN relaxation in a fixed cell, 9 runs (8 atoms, 294 k-points): from 24 s (2 steps) to 50 s (5 steps) on 16 vCPUs (AMD EPYC), summing to 5.9 min.", "r²SCAN single point with band energies, 3 runs (8 atoms, 150 k-points): from 14 s (bands at 124 k-points) to 16 s (bands at 106 k-points) on 16 vCPUs (AMD EPYC), summing to 44 s.", "Together these used 1.8 vCPU-hours."]}}